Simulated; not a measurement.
{"formula": "Sb8Se3S9", "space_group": "P-1", "property": "refractive index and optical absorption", "method": {"name": "r²SCAN+rVV10 by independent particles, moved to HSE06's gap, without excitons, local fields, phonons or spin–orbit coupling", "program": "dft", "known_error": "In our tests on 54 crystals with direct gaps over 1.2 eV, it missed the refractive index measured below the gap by 3% on average, while Abbe numbers were about a quarter too high, and absorption near the edge was often only half the measured."}, "notes": ["Local fields would lower the index and the absorption most for light polarised perpendicular to its chains. If p, d or f levels of Sb form a band edge, spin–orbit coupling mixes them, which can brighten a weak or forbidden transition, though not one that parity forbids, and can shrink the spread between polarisations.", "The onsets share the error of HSE06's gap. In our tests on 150 semiconductors to which it gave 1 to 4 eV, HSE06 missed the measured gap by 0.3 eV on average, and was up to about 1 eV too narrow in ionic ones.", "Coordinates of k are in the reciprocal axes of the conventional cell.", "The remaining notes are on the crystal's structure and ground state.", "The gap in r²SCAN+rVV10 is typically 20 to 30% too narrow, by our tests."], "caution": "Some of these results are doubtful; see the notes after them.", "values": {"refractive_index_at_long_wavelengths": 3.5, "electronic_permittivity": 12.2, "refractive_index_at_589_nm": 4.37, "refractive_index_at_589_nm_by_polarisation": {"perpendicular to the ab plane": 3.72, "along b": 4.43, "along a": 4.88}, "birefringence_at_long_wavelengths": 0.538, "birefringence_at_589_nm": 1.162, "abbe_number": null, "onset_of_direct_absorption_at_1_per_μm_eV": 1.83, "onset_above_band_gap_eV": 0.15, "onset_of_direct_absorption_at_10_per_μm_eV": 2.25, "direct_absorption_at_589_nm_per_μm": 6.4, "efficiency_of_an_ideal_solar_cell_0.5_μm_thick_by_direct_absorption_percent": 23.9}, "structure": {"cell": {"a": 7.746, "b": 11.295, "c": 12.222, "alpha": 90.31, "beta": 108.35, "gamma": 90}, "sites": [["Sb", "2i", 0.0511, 0.4671, 0.3536], ["Sb", "2i", 0.113, 0.3342, 0.9701], ["Sb", "2i", 0.1396, 0.8228, 0.5312], ["Sb", "2i", 0.2049, 0.96, 0.1508], ["Sb", "2i", 0.3083, 0.0334, 0.8532], ["Sb", "2i", 0.3606, 0.168, 0.473], ["Sb", "2i", 0.3928, 0.6721, 0.0293], ["Sb", "2i", 0.4448, 0.5336, 0.6462], ["Se", "2i", 0.0186, 0.1958, 0.7832], ["Se", "2i", 0.0961, 0.8691, 0.944], ["Se", "2i", 0.2711, 0.3048, 0.2863], ["S", "2i", 0.0633, 0.0613, 0.3783], ["S", "2i", 0.1461, 0.3757, 0.5458], ["S", "2i", 0.187, 0.5591, 0.1204], ["S", "2i", 0.2284, 0.6893, 0.7044], ["S", "2i", 0.3143, 0.4431, 0.8739], ["S", "2i", 0.3492, 0.6203, 0.4515], ["S", "2i", 0.3983, 0.1231, 0.0468], ["S", "2i", 0.4345, 0.9414, 0.6212], ["S", "2i", 0.4776, 0.8063, 0.2051]], "relaxed_in": "r²SCAN+rVV10", "starting_structure": "an ordered model of a disordered alloy, made by putting other elements into a structure from the Materials Project or the Crystallography Open Database and relaxing it with the learned potential PET-OMat"}, "ground_state": {"method": "r²SCAN+rVV10", "program": "dft", "energy_above_hull_meV_per_atom": 4, "magnetic_order": "none"}, "notes_on_the_results": {"notes": ["Every transition is moved up by 0.38 eV, which makes the least direct gap 1.80 eV, as in HSE06. The band gap in HSE06 is 1.68 eV, and without phonons nothing is absorbed between the two.", "The transition across r²SCAN+rVV10's least direct gap, at a point near k = (0, 0.26, −0.23), is weak: its Kane energy 2|p|²/m is 0.41 eV, as a mean over polarisations. The first transition at that point whose mean Kane energy is 1 eV or more lies 1.01 eV higher.", "Some polarisation reaches 1 per μm at 1.81 eV, and at 2.01 eV all of them do, a spread of 0.20 eV. The first polarisation lies at 15° from b and the last along a, 89° apart.", "Up to 9 eV, the mean ε₂, smoothed, has a peak of 22 at 3.4 eV.", "Light of 589 nm lies above the direct gap, so the index there is the real part of a complex one, which we haven't tested and which can change fast with the wavelength. The mean index rises by 0.5337 from 656 to 486 nm, for an Abbe number of 6.3, which doesn't count, since the crystal absorbs at or near those wavelengths.", "Sunlight (AM1.5G) offers 23.1 mA/cm² above the band gap of 1.68 eV, of which a film 500 nm thick on a mirror, with no reflection at its front, absorbs 18.9 by direct transitions. With only the radiative loss of a perfect absorber with that gap, a film's efficiency would be 23.9%.", "Spin–orbit coupling, which is left out, narrows the least direct gap by 0.07 eV, and may move the onsets by as much."]}, "run_times": {"this_property": ["HSE06 single point with band energies (40 atoms, 6 k-points, bands at 8 k-points): 69 s on 32 vCPUs (AMD EPYC).", "r²SCAN+rVV10 single point with independent-particle optics, 2 runs (40 atoms, 20 k-points): 49 s (1 k-point for the optics, 59 empty bands) and 40 min (183 empty bands) on 16 vCPUs (AMD EPYC).", "Together these used 12 vCPU-hours."]}}